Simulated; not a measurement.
{"formula": "Li2SrThCl8", "space_group": "P2/m", "property": "effective masses", "method": {"name": "r²SCAN+rVV10 without spin–orbit coupling or phonons, as the bare bands' conductivity masses, averaged over each edge's carriers at 300 K", "program": "The DFT code and BoltzTraP2 26.3.1"}, "notes": ["A carrier's mass is the harmonic mean over directions.", "The distance to the next band is the least at one k-point, among the states within 0.1 eV of the edge.", "A density-of-states mass gives the effective density of states at 300 K, and can lie under the conductivity mass where a band isn't parabolic.", "Values are capped at 50 mₑ. A heavier mass is only rough, and the interpolation's noise can make it far too light.", "In reality an actinide's 5f bands are much changed by spin–orbit coupling and by correlation, which are left out, so the figures for any edge that is made of them are only a rough guide.", "Coordinates of k are in the reciprocal axes of the conventional cell.", "The remaining notes are on the crystal's structure and ground state.", "The gap of a halide in r²SCAN+rVV10 is typically 25 to 35% too narrow, by our tests."], "caution": "Some of these results are doubtful; see the notes after them.", "values": {"electron_mass_mₑ": 40, "electron_masses_by_direction_mₑ": {"at 21° from the normal to the bc plane": 26, "along b": "over 50", "at 21° from c": "over 50"}, "electron_density_of_states_mass_mₑ": 19, "effective_density_of_conduction_states_at_300_K_per_cm3": 2.1e+21, "conduction_bottom_at": "zone-boundary point k = (0.5, 0.5, −0.5)", "distance_to_the_next_conduction_band_eV": 0.0, "hole_mass_mₑ": 13, "hole_masses_by_direction_mₑ": {"at 11° from a": 6.0, "at 11° from the normal to the ab plane": 19, "along b": "over 50"}, "hole_density_of_states_mass_mₑ": 16, "effective_density_of_valence_states_at_300_K_per_cm3": 1.6e+21, "valence_top_at": "near k = (0.41, 0.48, −0.34)", "distance_to_the_next_valence_band_eV": 0.16}, "structure": {"cell": {"a": 6.094, "b": 8.695, "c": 6.123, "beta": 93.33}, "sites": [["Li", "2i", 0, 0.195, 0], ["Sr", "1g", 0.5, 0, 0.5], ["Th", "1h", 0.5, 0.5, 0.5], ["Cl", "2m", 0.2153, 0, 0.8432], ["Cl", "2n", 0.2337, 0.5, 0.8249], ["Cl", "4o", 0.2553, 0.2653, 0.319]], "relaxed_in": "r²SCAN+rVV10", "starting_structure": "a calculated one from the Alexandria database"}, "ground_state": {"method": "r²SCAN+rVV10", "program": "dft", "energy_above_hull_meV_per_atom": 95, "magnetic_order": "none"}, "notes_on_the_results": {"notes": ["The conduction band comes within 0.02 eV of its bottom at a point near k = (0.41, 0.48, −0.34) too.", "Electrons, whose edge lies at the zone-boundary point k = (0.5, 0.5, −0.5): 25.6 mₑ at 21° from the normal to the bc plane, 53 along b and 59 at 21° from c, with a harmonic mean of 40.2. Their band comes within 0.02 eV of that edge at a point near k = (0.41, 0.48, −0.34), where the gap counts as direct. Their density-of-states mass, with all bands and valleys, is 19.1 mₑ. At the edge's own wavevector, the next band lies 0.10 eV higher. Among the states within 0.1 eV of the edge, that vertical distance falls to zero.", "Holes, whose edge lies at a point near k = (0.41, 0.48, −0.34): 6.05 mₑ at 11° from a, 18.8 at 11° from the normal to the ab plane and 96 along b, with a harmonic mean of 13.1. Their density-of-states mass, with all bands and valleys, is 15.7 mₑ. At the edge's own wavevector, the next band lies 0.43 eV lower. Among the states within 0.1 eV of the edge, that vertical distance falls to about 0.16 eV.", "HSE06 puts the conduction bottom at Γ, so the electrons' masses may differ from these.", "HSE06 puts the valence top at Γ, so the holes' masses may differ from these."], "on_the_method": {"known_error": "We have no test on bands as narrow as its electrons' and holes', whose masses depend strongly on the functional, and whose real carriers often hop as small polarons."}}, "run_times": {"this_property": ["r²SCAN+rVV10 single point with band energies, 5 runs (12 atoms, 36 k-points): from 6 s (bands at 52 k-points) to 16 s (bands at 276 k-points) on 16 vCPUs (Intel Xeon), summing to 59 s.", "r²SCAN+rVV10 single point with band energies (12 atoms, 36 k-points, bands at 1 k-point): 12 s on 4 vCPUs (Intel Xeon).", "BoltzTraP2, band interpolation and Boltzmann transport (12 atoms, 12 bands, 465 irreducible k-points): 6 s on 4 vCPUs (Intel Xeon).", "Together these used 17 vCPU-minutes."]}}